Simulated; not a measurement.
{"title": "the first reaction of F₂ near the Si–O back bond of (*O)(*Si)(*SiH)SiH, on Si(100)-(2×1), with one H on each dimer atom", "sort": "an etchant's first reaction at a bond", "process": "chemical etching, by neutral molecules or atoms in a vacuum, with no ions, light or solvent", "equation": "the surface + F₂(g) → F (on a further Si45 and a further Si53) + F (on a further Si56), with the surface's Si45–Si53 and Si51–Si56 parted", "notation": "A star marks an atom that is bound to the rest of the solid, a dot a dangling bond, and (g) one molecule or atom in the gas.", "surface": "Si(100)-(2×1), with one H on each dimer atom. An O atom was put into one of the reacting atom's bonds to the solid.", "molecules": ["F₂, fluorine"], "method": {"slab": "The slab was cut from the bulk crystal, with 7 atomic layers and an H-capped back. The lowest 2 layers and their H are held. For this record DFT relaxed all but the 32 held atoms of the slab's 81 (Si₅₆H₂₄O), in a periodic cell of 10.87 by 10.87 Å at 90° (1.18 nm²) that is 25 Å high. The cell's sides and the held atoms' places were set beforehand, with our DFT code, another plane-wave PAW code.", "dft": "Plane-wave PAW DFT in VASP 6.6.1, with a cutoff of 500 eV, a 2×2 mesh of k-points shifted from Γ by 0.5 and 0.5 of a step, Gaussian smearing of 0.01 eV and a dipole correction. Each gas is one molecule in a box, at the same cutoff. The PAW datasets are VASP's F_GW_new, H_GW, O_GW_new and Si, whose projectors are applied in real space on slabs. Structures were converged on r²SCAN+rVV10's own forces, to 0.03 eV/Å unless a doubt says otherwise, by our optimiser, in which a learned potential only chooses the next point. Each energy is then a single point from a fresh start, with its total moment held at a whole number. Where a closed shell on a slab had orbitals that polarise easily, or a narrow gap, a start with opposed moments was tried too, and a triplet if that won, if the gap was narrow or, in r²SCAN+rVV10, if one atom had filled and empty levels close together. A molecule with a small gap was tried at other total moments. Other methods began from r²SCAN+rVV10's moments, and on a slab kept an open shell's total. The lowest state is given, and that search can miss a lower one. The values in HSE06-D3(BJ), rev-vdW-DF2 and RPBE are such single points on r²SCAN+rVV10's structures, and not those methods' own minima or saddles. RPBE has no dispersion term, so can put a state that dispersion binds, as it does a large adsorbed molecule, far too high. Short launches in RPBE start each run, seed its spins, and print the charges of r²SCAN+rVV10's orbitals, which they then hold still. Their energies and forces, of which VASP can warn, aren't used. HSE06's exact exchange is on VASP's coarser grid (PRECFOCK = Fast), which by an estimate puts about 1% of such cases off by 0.02 to 0.05 eV, or over 10% of a small value.", "search": "Paths were searched with the potential PET-MAD (PET-MAD-S 1.6, learned from r²SCAN without spin), with D3(BJ) added. From 3 choices of reacting atoms it relaxed 80 poses with the bonds half made, tried to climb from 16 of them to saddles, and drove the bonds from 10 other starts, and found 10 paths, repeats included. The choices were of these sorts: end on; side on. One of the lowest paths was then tried in DFT. A lower path, or another reaction altogether, may exist. Any barrier between the gas and the path's start wasn't searched for in DFT. Beside those counts, a second search from 40 new starts, with another learned potential, offered DFT no further path. Paths that begin after some other reaction were refused.", "zero_point_terms": "They are harmonic, from the vibrations of 6 atoms at and around the reacting bonds, with all the others held. DFT's are from central differences of 0.03 Å, which soften the turning of an X–H, so that a free H₂'s or HF's reads up to about 200i cm⁻¹. "}, "known_errors": ["Where 17 saddles from the same search were set against experiments, mostly for small molecules on silicon and metals, r²SCAN+rVV10's energy from the gas was off by 0.38 eV on average (70% of their mean size), and too low in 16. Against seven measured activation energies of eliminations from silanes, halodisilanes and germanes in the gas, r²SCAN+rVV10 with zero-point terms was off by 0.18 eV on average (8%), and missed our mark on the changes between like reactions (0.28 eV off, or about 100% of their mean size). On those molecules ωB97M-V (7%) and CCSD(T) (5%) met our marks. The highest step of one atom's removal didn't predict the measured activation energies of eight whole etches of Si and SiO₂, and missed our mark. Three of those, all by halogens or their atoms, had a stage for which no path to a stable product was found, and the other five were off by 0.8 eV on average (about 80%). These checks, and any counts of repeated searches, are from calculations in our DFT code, another code. The quickest 26 of 28 steps that were searched afresh in both codes had the same sort of outcome, though in one a search found only a part of the path. Their r²SCAN+rVV10 barriers and other energies differed by a mean 0.018 eV (under 2%), and by at most 0.05 eV but for two reaction energies (0.13 and 0.28 eV), whose searches probably found different products. The other 2 weren't compared.", "In a random 44 steps with a whole barrier, a harder search from another seed moved that by a mean 0.04 eV (3%), and lowered no highest saddle by over 0.05 eV, but in two it found only a barrier 0.3 or 0.5 eV (5 or 48%) higher. Of eight with a partial or stray path, it lowered one by 1.05 eV (75% of those barriers' mean). Of 11 with no barrier, it gave a saddle in one. ", "Energies are electronic ones, extrapolated to no smearing, with no zero-point, thermal or entropy terms and no spin–orbit coupling. They hold for this slab and coverage, and the slab's size wasn't varied for this case.", "Only this bond was searched, so the etchant may react more easily at another. "], "doubts": ["This is the flat monohydride, whereas a wafer that was last cleaned in HF is rougher and richer in H.", "Some of these results are doubtful; see the notes after them."], "reacting_bonds": {"mechanism_searched": "A search for the cleavage of just this bond found no path from the whole etchant and surface. So this one asked only for one F–F bond's parting beside it, and the equation tells what followed.", "how_the_search_began": "end on", "bonds_to_break": ["F82–F83"], "pairs_that_the_search_drew_together": ["O81–F82"]}, "outcome": "No barrier was found along this path. DFT followed it downhill to the reacted state. It starts 0.09 eV below the reactants apart, with the gas's nearest atom 3.0 Å from one of the surface's.", "values": [{"quantity": "barrier from the path's start to its end", "definition": "No saddle was found, in r²SCAN+rVV10. The other methods didn't test that.", "eV": {"r²SCAN+rVV10": 0.0}}, {"quantity": "reaction energy", "definition": "The energy of the path's end less that of the reactants apart. It's negative where the step releases energy. The product is the minimum in which this path ends, and may not be the lowest.", "eV": {"r²SCAN+rVV10": -5.45, "HSE06-D3(BJ)": -5.23, "rev-vdW-DF2": -5.25, "RPBE": -4.51}, "agreement": "The slab's 3 methods with dispersion agree on the sign, and span 0.22 eV, or 4% of r²SCAN+rVV10's value. RPBE, without dispersion, has the same sign as r²SCAN+rVV10.", "zero_point_term_to_add_eV": {"r²SCAN+rVV10": 0.05}}], "states": {"about": "All of these are r²SCAN+rVV10's, unless a key names another method. An atom's number is its place in the cell, and a bonded neighbour is any atom within about 1.3 times the sum of the covalent radii, which at a saddle can be a mere contact. Energies count from the surface before the step, with any arriving gas far away. Stiff vibrations are the harmonic ones above 1300 cm⁻¹, of the atoms around the reacting bonds alone. A slab's gap and edges are those of the whole thin slab at its k-points, surface states and underside included, so they aren't the material's own. Those points omit Γ, so they can overstate even the slab's gap, and serve only to compare states. Where a molecule has no bound empty level, its LUMO is a state of its box. The dipole is the whole cell's, and is positive where its positive end is on top. Bader's charges are left out where their basins were doubtful, and on a slab with covalent bonds between like atoms, where their signs can mislead. Hirshfeld's are on another scale, and are usually several times smaller. ", "in_order": [{"state": "the surface before the step", "is": "a minimum", "stiff_vibrations_per_cm": [2173], "bonded_neighbours_Å": {"O81": "Si49 1.64, Si48 1.66"}, "hirshfeld_charges_e": {"O81": -0.3}, "gap_eV": {"r²SCAN+rVV10": 1.86, "HSE06-D3(BJ)": 2.29}, "band_edges_from_the_vacuum_eV": {"r²SCAN+rVV10": {"highest_filled": -5.34, "lowest_empty": -3.49}, "HSE06-D3(BJ)": {"highest_filled": -5.59, "lowest_empty": -3.31}}, "dipole_e_Å": 0.01}, {"state": "the arriving gas", "is": "a molecule of F₂", "lengths_Å": {"F82–F83": 1.4}, "bonded_neighbours_Å": {"F82": "F83 1.40", "F83": "F82 1.40"}, "hirshfeld_charges_e": {"F82": 0.0, "F83": 0.0}, "homo_lumo_gap_eV": {"r²SCAN+rVV10": 4.66, "HSE06-D3(BJ)": 7.13}}, {"state": "the path's start", "is": "no minimum, but the point from which DFT's free relaxation began, as the potential's search placed it", "energy_eV": -0.09, "lengths_Å": {"F82–F83": 1.4, "O81–F82": 3.24}}, {"state": "the path's end", "is": "a minimum", "energy_eV": -5.45, "lengths_Å": {"F82–F83": 2.66, "O81–F82": 4.28}, "stiff_vibrations_per_cm": [2168], "bonded_neighbours_Å": {"O81": "Si49 1.64, Si48 1.66", "F82": "Si53 1.75, Si45 1.84", "F83": "Si56 1.67"}, "hirshfeld_charges_e": {"O81": -0.3, "F82": -0.06, "F83": -0.21}, "gap_eV": {"r²SCAN+rVV10": 1.2, "HSE06-D3(BJ)": 1.6}, "dipole_e_Å": -0.08, "other_bonds_since_the_reactants": "Si45–F82, Si53–F82 and Si56–F83 formed, and Si45–Si53 and Si51–Si56 parted"}]}, "structures": {"about": "Positions in Å of the reacting groups and the atoms that hold them, with the vacuum along +z. The minima and saddles are r²SCAN+rVV10's. The slab is periodic in its plane, so two bonded atoms may be printed a cell apart.", "the path's start": "Si45 -1.43 6.88 13.70; Si48 1.25 3.93 13.76; Si49 3.58 5.10 15.26; Si53 -3.19 5.94 14.93; Si56 0.40 2.11 14.94; O81 1.99 4.74 15.00; F82 0.66 4.91 17.95; F83 1.64 3.97 18.32", "the path's end": "Si45 -1.15 7.07 13.55; Si48 1.24 3.89 13.83; Si49 3.59 5.09 15.25; Si53 -3.64 5.75 15.20; Si56 -0.19 2.60 15.12; O81 2.00 4.71 15.05; F82 -1.99 6.26 14.97; F83 -1.41 3.70 15.43"}, "notes_on_the_results": {"doubts": ["By the path's end, Si45–Si53 and Si51–Si56 parted too. The search didn't ask for that, and the energies include it."]}, "run_times": ["relaxations with the learned potential PET-MAD and D3(BJ) (81 atoms): 64 s on 8 vCPUs (AMD EPYC).", "r²SCAN+rVV10 relaxation in VASP, with the learned potential PET-MAD choosing the steps (81 atoms): 568 s on 16 vCPUs (AMD EPYC).", "r²SCAN+rVV10 single point in VASP, after a rough start in RPBE, 5 runs (81 to 83 atoms): 216 to 2,979 s each on 32 vCPUs (AMD EPYC, Intel Xeon).", "search for the lowest product with the learned potential PET-MAD and D3(BJ), 2 runs (83 atoms): 274 to 276 s each on 16 vCPUs (AMD EPYC).", "search for the step's paths with the learned potential PET-MAD and D3(BJ), 2 runs (83 atoms): 817 to 5,847 s each on 16 vCPUs (AMD EPYC).", "starts for a second search with the learned potential PET-MAD and D3(BJ), 2 runs (83 atoms): 248 to 264 s each on 8 vCPUs (AMD EPYC).", "searches for saddles and their ends with a learned potential, and not DFT, 2 runs (83 atoms): 136 to 170 s each on one shared H100.", "r²SCAN+rVV10 relaxation in VASP, with the learned potential PET-MAD choosing the steps, 2 runs (81 atoms): 248 to 297 s each on 32 vCPUs (AMD EPYC).", "r²SCAN+rVV10 relaxation of a molecule in VASP, with the learned potential PET-MAD choosing the steps (2 atoms): 123 s on 8 vCPUs (AMD EPYC).", "r²SCAN+rVV10 single point of a molecule in VASP, after a rough start in RPBE (2 atoms): 95 s on 8 vCPUs (AMD EPYC).", "r²SCAN+rVV10 search for saddles and their ends in VASP, with the learned potential PET-MAD choosing the steps (83 atoms): 3,320 s on 32 vCPUs (AMD EPYC).", "rev-vdW-DF2 single point of a molecule in VASP, after a rough start in RPBE (2 atoms): 82 s on 8 vCPUs (AMD EPYC).", "RPBE single point of a molecule in VASP, after a rough start in RPBE (2 atoms): 48 s on 8 vCPUs (AMD EPYC).", "HSE06-D3(BJ) single point of a molecule in VASP, after a rough start in RPBE (2 atoms): 30 s on 8 vCPUs (AMD EPYC).", "rev-vdW-DF2 single point in VASP, after a rough start in RPBE, 2 runs (81 to 83 atoms): 225 to 252 s each on 16 vCPUs (AMD EPYC, Intel Xeon).", "RPBE single point in VASP, after a rough start in RPBE, 2 runs (81 to 83 atoms): 185 to 199 s each on 16 vCPUs (AMD EPYC, Intel Xeon).", "HSE06-D3(BJ) single point in VASP, after a rough start in RPBE, 2 runs (81 to 83 atoms): 652 to 715 s each on 32 vCPUs (AMD EPYC, Intel Xeon).", "r²SCAN+rVV10 force constants by finite differences in VASP, 2 runs (81 to 83 atoms): 1,717 to 2,645 s each on 32 vCPUs (AMD EPYC).", "r²SCAN+rVV10 force constants by finite differences in VASP (2 atoms): 323 s on 8 vCPUs (AMD EPYC).", "search for open lines to the bond with the learned potential PET-MAD and D3(BJ) (83 atoms): 390 s on 16 vCPUs (Intel Xeon)."]}